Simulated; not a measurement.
{"formula": "Ba2IrInN", "space_group": "P4/mmm", "property": "relaxed structure and formation energy", "method": {"name": "r²SCAN+rVV10", "program": "dft"}, "notes": ["A learned potential took the relaxation's first steps, and DFT finished it. No distortion of lower symmetry was looked for, except any that an order of spins or orbitals brings, so the crystal may be unstable against one.", "The values with spin–orbit coupling rest on a further run, with no atom moved and the spins started along c. All the others leave it out.", "The hull is built from a list of measured and predicted phases of these elements, in the same method. Most of those were relaxed by a learned potential and then loosely by DFT, which in a few left the potential's cell as it was.", "In our tests the cohesive energies of 22 transition metals missed by 0.4 eV per atom on average, and a compound carries its elements' errors in proportion.", "The states at the Fermi level are averaged over about 0.1 eV.", "The formation energy is relative to bcc Ba, fcc Ir, fcc In and N₂ molecules.", "Our list of phases has no other structure of this formula, so none was compared."], "caution": "Some of these results are doubtful; see the notes after them.", "values": {"formation_energy_eV_per_atom": -0.566, "energy_above_hull_meV_per_atom": 99, "cohesive_energy_eV_per_atom": 4.46, "band_gap_eV": 0.0, "states_at_fermi_level_per_eV_per_atom": 0.47, "unenhanced_sommerfeld_coefficient_mJ_per_K2_per_mol_of_atoms": 1.11, "density_g_per_cm3": 7.46, "volume_Å3_per_atom": 26.53, "magnetic_order": "antiferromagnetic", "kind_of_order_is_decided_in_this_method": false, "net_moment_μB_per_formula_unit": 0.0, "formation_energy_with_spin_orbit_eV_per_atom": -0.564, "band_gap_with_spin_orbit_eV": 0.0, "states_at_fermi_level_with_spin_orbit_per_eV_per_atom": 0.52, "dimensions_of_bonding": 3, "is_polar": false, "nearest_neighbours_Å": {"Ir–N": 1.87, "Ba–N": 2.97, "Ba–In": 3.52}, "neighbours": {"Ba": "2 N at 2.97 Å (180° apart), 4 Ir at 3.52 Å and 4 In at 3.52 Å", "Ir": "2 N at 1.87 Å (180° apart) and 8 Ba at 3.52 Å", "In": "8 Ba at 3.52 Å", "N": "2 Ir at 1.87 Å (180° apart) and 4 Ba at 2.97 Å [NIr₂Ba₄ octahedron]"}, "shortest_distances_of_other_pairs_Å": {"Ba–Ba": 3.75, "Ir–Ir": 3.75, "In–In": 3.75}, "lowest_mixture_of_other_formulas": [{"formula": "BaIrN", "space_group": "P4/mmm", "share_of_atoms": 0.6, "formation_energy_eV_per_atom": -0.712, "structure_is_from": "our own calculations"}, {"formula": "BaIn", "space_group": "Cmcm", "share_of_atoms": 0.4, "formation_energy_eV_per_atom": -0.594, "structure_is_from": "the Materials Project"}], "energy_above_that_mixture_meV_per_atom": 99}, "structure": {"cell": {"a": 5.949, "c": 3.749}, "sites": [["Ba", "2e", 0, 0.5, 0.5], ["Ir", "1a", 0, 0, 0], ["In", "1c", 0.5, 0.5, 0], ["N", "1b", 0, 0, 0.5]], "relaxed_in": "r²SCAN+rVV10", "before_relaxation": {"source": "a calculated one from the Alexandria database", "space_group": "P4/mmm", "cell": {"a": 6.046, "c": 3.791}, "sites": [["Ba", "2e", 0, 0.5, 0.5], ["Ir", "1a", 0, 0, 0], ["In", "1c", 0.5, 0.5, 0], ["N", "1b", 0, 0, 0.5]]}}, "notes_on_the_results": {"notes": ["The magnetic order is undecided, since the lowest states are too close to rank with confidence. Only some starts reach its moments, and DFT often gives such a metal moments that the real one lacks, so this one's may not be real."], "on_the_method": {"known_error": "On compounds with a large volume per atom in our tests, it missed measured formation enthalpies by 0.06 eV per atom and volumes by 1.7% on average. Its competing phases and elements may have used any of our builds. Put on one zero, their energies agreed within 0.13 meV per atom in nine of ten, but about one magnetic run in fifty ended in another state."}}, "run_times": {"relaxation_and_ground_state": ["The learned potential PET-MAD, first guess at the structure, which DFT may not use (5 atoms): 10 s on 4 vCPUs (AMD EPYC).", "r²SCAN+rVV10 single point, 13 runs: from 8 s (5 atoms, 250 k-points, light settings) to 25 s (10 atoms, 126 k-points, spin-polarised, light settings) on 4 vCPUs (AMD EPYC), summing to 3.0 min.", "r²SCAN+rVV10 single point, 4 runs (10 atoms, spin-polarised): from 10 s (126 k-points, light settings) to 31 s (360 k-points) on 16 vCPUs (AMD EPYC), summing to 79 s.", "r²SCAN+rVV10 relaxation, 5 runs: from 9 s (5 atoms, 720 k-points, 3 steps) to 44 s (10 atoms, 360 k-points, spin-polarised, 4 steps) on 16 vCPUs (AMD EPYC), summing to 2.1 min.", "r²SCAN+rVV10 single point with band energies (10 atoms, 360 k-points, bands at 153 k-points, spin-polarised): 39 s on 16 vCPUs (AMD EPYC).", "r²SCAN+rVV10 single point with density of states, 2 runs (10 atoms, 64 k-points, 512-point k-mesh for the density of states, spin-polarised): 24 to 26 s each on 16 vCPUs (AMD EPYC).", "r²SCAN+rVV10+SOC single point with density of states (10 atoms, 64 k-points, 512-point k-mesh for the density of states): 74 s on 16 vCPUs (AMD EPYC).", "Together these used 1.9 vCPU-hours."]}}